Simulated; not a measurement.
{"formula": "Pb2MnReO6", "space_group": "I4mm", "property": "refractive index and optical absorption", "method": {"name": "r²SCAN+U by independent particles, moved to HSE06's gap, without excitons, local fields, phonons or spin–orbit coupling", "program": "dft", "known_error": "We have no test on magnets, and in our tests on 54 other crystals with direct gaps over 1.2 eV, it missed the refractive index measured below the gap by 3% on average."}, "notes": ["Spin–orbit coupling, which is left out, may change the gap and this spectrum.", "The onsets share the error of HSE06's gap. In our tests on 44 magnetic insulators of 3d metals, HSE06 missed the measured gap, mostly an edge of absorption, by 0.7 eV on average, and was usually too wide.", "The remaining notes are on the crystal's structure and ground state.", "The magnetic orders were compared without spin–orbit coupling, which is strong on Re, and can change which is lowest.", "r²SCAN+U can choose the wrong magnetic order, or give one to a crystal that really has none."], "caution": "Some of these results are doubtful; see the notes after them.", "structure": {"cell": {"a": 5.642, "c": 8.754}, "sites": [["Pb", "4b", 0, 0.5, 0], ["Mn", "2a", 0, 0, 0.2348], ["Re", "2a", 0, 0, 0.6912], ["O", "2a", 0, 0, 0.4643], ["O", "2a", 0, 0, 0.8931], ["O", "8c", 0.2435, 0.2435, 0.6651]], "relaxed_in": "r²SCAN+U (U = 1.7 eV on Mn)", "starting_structure": "a calculated one from the Materials Project"}, "values": {"refractive_index_at_long_wavelengths": 2.5, "electronic_permittivity": 6.26, "refractive_index_at_589_nm": 2.51, "refractive_index_at_589_nm_by_polarisation": {"across c": 2.48, "along c": 2.65}, "birefringence_at_long_wavelengths": 0.055, "birefringence_at_589_nm": 0.167, "abbe_number": null, "onset_of_direct_absorption_at_1_per_μm_eV": 1.97, "onset_above_band_gap_eV": 0.69, "onset_of_direct_absorption_at_10_per_μm_eV": 2.04, "direct_absorption_at_589_nm_per_μm": 14, "efficiency_of_an_ideal_solar_cell_0.5_μm_thick_by_direct_absorption_percent": 13.1}, "ground_state": {"method": "r²SCAN+U", "program": "dft", "energy_above_hull_meV_per_atom": 6, "magnetic_order": "antiferromagnetic"}, "notes_on_the_results": {"notes": ["Every transition is moved up by 1.06 eV, which makes the least direct gap 1.96 eV, as in HSE06. The band gap in HSE06 is 1.28 eV, and without phonons nothing is absorbed between the two.", "The transition across r²SCAN+U's least direct gap is forbidden or nearly so: its Kane energy 2|p|²/m is under 0.01 eV. No transition at that point up to 3.0 eV higher has a mean Kane energy of 1 eV. But absorption is strong just above that gap, so the transition across the least direct gap doesn't describe the edge.", "The polarisations' onsets lie close together: their spread, from where one reaches 1 per μm to where all do, is 0.03 eV.", "Up to 9 eV, the mean ε₂, smoothed by 0.1 eV, has peaks of 1.9 at 2.1 eV, 4.2 at 3.5 eV and 4.1 at 3.9 eV.", "Light of 589 nm lies above the direct gap, so the index there is the real part of a complex one, which we haven't tested and which can change fast with the wavelength. The mean index doesn't rise from 656 nm to 486, where it is 2.80 and 2.70, so it has no Abbe number.", "Sunlight (AM1.5G) offers 36.3 mA/cm² above the band gap of 1.28 eV, of which a film 500 nm thick on a mirror, with no reflection at its front, absorbs 14.7 by direct transitions. With only the radiative loss of a perfect absorber with that gap, a film's efficiency would be 13.1%. With so indirect a gap a real film also absorbs with a phonon's help, as silicon does, and could be far more efficient. That is as uncertain as the absorption near the edge.", "The shift exceeds the gap that it corrects, so the strength of the absorption near the edge is uncertain. Where that absorption is strong, the index is uncertain too, even at long wavelengths. In a magnet one shift for all transitions is crude, and those within an ion's own shell, which colour many such crystals, are missing. With Pb, spin–orbit coupling could lower the edge by anything from almost nothing to about 1.2 eV, and no value from this spectrum is corrected for that. If p, d or f levels of Pb and Re form a band edge, spin–orbit coupling mixes them, which can brighten a weak or forbidden transition, though not one that parity forbids.", "HSE06 can hold up moments and open a false gap in a compound of a 4d or 5d metal that is really a metal, as many ruthenates and molybdates are.", "The remaining notes are on the crystal's structure and ground state.", "The crystal's relaxation began in space group Fm-3m with 10 atoms in the primitive cell, and didn't keep that symmetry.", "Against the structure on which the magnetic orders were first compared, the lowest one's relaxation strains the crystal by up to 7.5% and shifts atoms by up to 0.38 Å.", "The crystal has moments on Re, which has no U, and in our tests on such compounds so narrow a gap in r²SCAN+U was typically a seventh of HSE06's."]}, "run_times": {"this_property": ["HSE06 single point with band energies (20 atoms, 24 k-points, bands at 6 k-points, spin-polarised): 59 s on 16 vCPUs (AMD EPYC).", "r²SCAN+U single point with independent-particle optics (20 atoms, 392 k-points, 98-point k-mesh for the optics, 174 bands, k·p interpolation between the k-points, spin-polarised): 2.2 min on 16 vCPUs (AMD EPYC).", "r²SCAN+U single point with independent-particle optics (20 atoms, 392 k-points, 1 k-point for the optics, 46 empty bands, spin-polarised): 3.5 min on 16 vCPUs (AMD EPYC).", "Together these used 1.8 vCPU-hours."]}}